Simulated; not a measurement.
{"formula": "KYP4O12", "space_group": "C2/c", "property": "lattice thermal conductivity", "of": {"temperature_K": 300}, "method": {"name": "the phonons' Boltzmann equation with three-phonon, four-phonon and isotope scattering, and wave-like tunnelling between branches, on forces from r²SCAN", "program": "The DFT code, phono3py 4.13 and FourPhonon 1.3, with our own scripts for the force constants", "known_error": "In our test of r²SCAN near 300 K on 7 crystals with such strongly damped phonons, it was typically a factor of 1.4 from the measured value, and mostly too low."}, "notes": ["The conductivity is a mean over directions, for the perfect lattice as it is at 0 K, whether or not that survives to this temperature.", "The force constants were fitted to the forces in 70 randomly displaced supercells, with Born charges found by perturbation theory with r²SCAN.", "The strongest bonds set the cubic forces' share, which says little of a loosely held atom.", "The carriers' medians are weighted by the heat that each mode carries, and that of the free path needn't be the product of the other two. These medians follow whichever modes still carry the heat, so more scattering can raise them.", "Branches are counted from the lowest at each wavevector.", "The phonons' mesh has 150 wavevectors, and a listed mode's share of the heat is that of all its equivalent wavevectors together. The modes nearest Γ also stand for the longer waves that the mesh misses, so their shares, and those of the lowest frequencies, depend on the mesh.", "Tunnelling between branches is in the conductivity, and is left out of the shares of the heat and of the medians.", "Wavevectors q are in the reciprocal axes of the conventional cell.", "The remaining notes are on the crystal's structure and ground state.", "The gap in r²SCAN is typically 20 to 30% too narrow, by our tests."], "caution": "Some of these results are doubtful; see the notes after them.", "values": {"conductivity_W_per_m_K": 1.3, "conductivity_by_axis_W_per_m_K": {"a": 1.4, "b": 1.3, "c": 1.3}, "isotopically_pure_conductivity_W_per_m_K": 1.3, "conductivity_in_100_nm_grains_W_per_m_K": 1.2, "conductivity_by_axis_within_one_100_nm_grain_W_per_m_K": {"a": 1.3, "b": 1.2, "c": 1.2}, "frequency_below_which_heat_is_carried_in_100_nm_grains_cm-1": {"50%": 73, "90%": 474}, "percent_of_heat_by_the_lowest_three_branches_in_100_nm_grains": 18, "lattice_thermal_diffusivity_mm2_per_s": 0.64, "isochoric_heat_capacity_MJ_per_m3_K": 2.04, "heat_carriers": {"median_free_path_nm": 4.7, "median_speed_km_per_s": 2.4, "median_lifetime_ps": 2.0, "percent_of_heat_capacity_that_carries_half_the_heat": 1.4}, "frequency_below_which_heat_is_carried_cm-1": {"50%": 64, "90%": 454}, "percent_of_heat_by_frequency_cm-1": {"0 to 100": 67, "100 to 200": 13, "200 to 300": 4, "300 to 400": 5, "400 to 500": 5, "500 to 600": 3, "over 600": 4}, "percent_of_heat_by_branch": {"1": 3, "2": 6, "3": 9, "4": 24, "5": 17, "6": 5, "7 to 108": 37}, "modes_that_carry_the_most_heat": [{"branch": 4, "at": "q = (0, 0, 1/5)", "equivalent_wavevectors": 2, "frequency_cm-1": 39, "speed_km_per_s": 5.4, "lifetime_ps": 15, "percent_of_heat": 8.4}, {"branch": 4, "at": "q = (0, 1/3, 0)", "equivalent_wavevectors": 2, "frequency_cm-1": 40, "speed_km_per_s": 4.2, "lifetime_ps": 8.9, "percent_of_heat": 4.5}, {"branch": 2, "at": "q = (0, 1/3, 1/5)", "equivalent_wavevectors": 4, "frequency_cm-1": 31, "speed_km_per_s": 2.5, "lifetime_ps": 12, "percent_of_heat": 3.2}, {"branch": 5, "at": "q = (0, 1/3, 1/5)", "equivalent_wavevectors": 4, "frequency_cm-1": 61, "speed_km_per_s": 4.5, "lifetime_ps": 3.5, "percent_of_heat": 3.1}, {"branch": 5, "at": "q = (1/5, 0, −1/5)", "equivalent_wavevectors": 2, "frequency_cm-1": 49, "speed_km_per_s": 4.7, "lifetime_ps": 4.6, "percent_of_heat": 2.6}, {"branch": 5, "at": "q = (1/5, 1/3, 0)", "equivalent_wavevectors": 4, "frequency_cm-1": 62, "speed_km_per_s": 4.1, "lifetime_ps": 3.3, "percent_of_heat": 2.4}, {"branch": 1, "at": "q = (1/5, 0, 0)", "equivalent_wavevectors": 2, "frequency_cm-1": 30, "speed_km_per_s": 3.4, "lifetime_ps": 7.1, "percent_of_heat": 2.1}, {"branch": 5, "at": "q = (1/5, 1/3, −1/5)", "equivalent_wavevectors": 4, "frequency_cm-1": 60, "speed_km_per_s": 4.3, "lifetime_ps": 2.4, "percent_of_heat": 1.9}], "heat_capacity_weighted_anharmonic_linewidth_percent_of_frequency": 4.2, "cubic_forces_at_classical_thermal_displacements_percent_of_harmonic": 13, "four_phonon_percent_of_heat_carrying_phonons_scattering": 15, "tunnelling_percent_of_conductivity": 34}, "structure": {"cell": {"a": 7.815, "b": 12.323, "c": 10.442, "beta": 111.01}, "sites": [["K", "4e", 0, 0.1838, 0.25], ["Y", "4e", 0, 0.8807, 0.25], ["P", "8f", 0.0426, 0.3283, 0.9977], ["P", "8f", 0.2192, 0.4767, 0.4397], ["O", "8f", 0.057, 0.242, 0.6008], ["O", "8f", 0.0681, 0.4288, 0.9109], ["O", "8f", 0.098, 0.3708, 0.4322], ["O", "8f", 0.1459, 0.011, 0.4177], ["O", "8f", 0.2129, 0.2998, 0.1144], ["O", "8f", 0.2196, 0.0282, 0.6786]], "relaxed_in": "r²SCAN", "starting_structure": "a measured one from the Crystallography Open Database"}, "ground_state": {"method": "r²SCAN", "program": "dft", "energy_above_hull_meV_per_atom": 0, "magnetic_order": "none"}, "notes_on_the_results": {"notes": ["The conductivity would be 22% higher without four-phonon scattering, and unchanged in the relaxation-time approximation.", "Our own correction for the longest sound waves, which phono3py's mesh samples poorly, gives 9% of the conductivity.", "The grains' walls are taken to scatter every phonon. The conductivity in grains includes 0.45 W/(m K) of tunnelling, which was calculated again with the walls' scattering added to the modes' widths. The values by axis within one grain include tunnelling.", "Tunnelling isn't calculated again for the mean values without four-phonon scattering and with one isotope of each element, but is held at 0.45 W/(m K).", "By the fitted force constants, the lowest optical mode at Γ is 20 cm⁻¹, with 69% of its kinetic energy on K and 20% on O; and the lowest mode of the waves that double the cell, at q = (0, 0, 1/2), is 26 cm⁻¹, with 70% of its kinetic energy on K and 18% on O. Under 40 cm⁻¹ the fit can be off by tens of cm⁻¹, and can hide a weak instability. A mode can be low because its atoms are heavy, so these shares needn't show which atom is held most loosely.", "At 300 K its phonons are strongly damped. Heat then also shifts their frequencies, which is left out, and can change the value by a third or more.", "In its harmonic spectrum, by frozen waves, a mode at Γ or on the zone's boundary is too soft, beside the calculation's noise, to be sure of its frequency or that it's real."]}, "run_times": {"this_property": ["Drawing of randomly displaced supercells: 4 s on 4 vCPUs (Intel Xeon).", "r²SCAN single point, 74 runs: from 6 s (108 atoms, 4 k-points) to 58 s (180 atoms, 4 k-points) on 16 vCPUs, summing to 27 min.", "r²SCAN DFPT permittivity and Born charges with their ground state (36 atoms, 24 k-points, further k-points of its own for the field's response): 28 s on 16 vCPUs (Intel Xeon).", "phono3py and FourPhonon, phonon Boltzmann transport with three-phonon scattering and randomly sampled four-phonon processes, after a fit of force constants to given forces (36 atoms, 150 three-phonon q-points): 15 min on 16 vCPUs (AMD EPYC).", "Together these used 11 vCPU-hours."]}}